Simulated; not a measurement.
{"material": "amorphous Hf₀.₈Y₀.₂O₁.₉ on 4H-SiC", "family": "amorphous insulators on GaN and silicon carbide", "design": {"channel": "4H-SiC", "host": "Hf", "guest": "Y", "share": 0.2, "nitrogen": 0}, "what": "one periodic stack of partly crystallised Hf₀.₈Y₀.₂O₁.₉ and 4H-SiC(0001), with two interfaces", "formula": "Hf24Y6C120H24O69Si120", "method": "Quenched from the melt with the learned potential PET-MAD, and partly relaxed in r²SCAN with the channel's inner planes held. The barriers use this stack's line-up, HSE06 edges for the channel, and dielectric-dependent PBE0 edges for the vibrating glass. The channel is two mirrored halves, whose backs are capped with hydrogen and face each other across a gap.", "check_against_measurements": {"summary": "Barriers for holes were compared with 18 photoemission values from three groups, mostly of simple oxides on GaN. A change of insulator within one group's values was 0.63 eV off, against 1.03 eV for predicting no change, but among the metal oxides alone it was hardly better than predicting no change. Barriers for electrons failed the same check (1.6 eV off, no better than no change), and oxynitrides, the interface's own dipole and the other properties are unchecked.", "properties": {"barrier for holes": {"bar": "missed, with an error in a change of 0.63 eV, where 0.5 was allowed and predicting no change gives 1.03", "least_change_taken_as_resolved": "0.65 eV"}}, "failed": {"barrier for electrons": "an error in a change of 1.63 eV, against a bar of 0.50 and 1.60 for predicting no change"}}, "known_limit": "Against 12 measured cases on GaN and SiC, ten of this method's conduction edges were within about 0.8 eV, as often high as low. MgO's was about 3 eV too low, and that of an oxide of Al and Ti 1.5 eV too high. So a change in the barrier for electrons between insulators was no better than predicting none.", "caveats": ["By our own rule, a cell is partly crystallised if its cations' strongest Bragg peak is over half a perfect crystal's. Glassy ones have 0.15 to 0.4 of it, and some lie between.", "The hybrid's gaps of these glasses can miss those of real films by about 2 eV either way. Silica's is 9.9 eV against a measured 8.9 (Afanas'ev and Stesmans, 2000), and MgO's barriers on GaN are 2.3 eV for holes and 0.1 for electrons, against a measured 1.2 and 2.8 (Supardan and colleagues, 2019)."], "against_photoemission": "This very pair wasn't compared. In the check's HfO₂ on 4H-SiC, the insulator's conduction edge over the channel's valence edge is 0.23 eV above one group's measured value, and the barrier for holes is 0.57 eV above one group's measured value. This design may miss by another amount.", "quench_ps": 13.8, "partly_crystallised": true, "strongest_bragg_peak_of_the_cations": 0.573, "barriers_ev": {"electrons": 0.69, "holes": 2.429}, "r2scan_gap_at_one_k_point_ev": 2.668, "largest_force_left_ev_angstrom": 0.353, "structure_from_learned_potential": {"lattice_angstrom": [[9.228, 5.328, 0.0], [-9.228, 5.328, 0.0], [0.0, 0.0, 44.096]], "sites_fractional": [["Si", 0.0037, 0.5041, 0.618], ["Si", 0.1714, 0.8359, 0.622], ["Si", 0.0055, 0.0071, 0.6229], ["Si", 0.1693, 0.3354, 0.6216], ["Si", 0.3358, 0.6671, 0.6208], ["Si", 0.3355, 0.1683, 0.6208], ["Si", 0.5004, 0.5008, 0.6212], ["Si", 0.6696, 0.8392, 0.623], ["Si", 0.5002, 0.999, 0.6225], ["Si", 0.6676, 0.3412, 0.6232], ["Si", 0.8355, 0.6692, 0.6206], ["Si", 0.8344, 0.1689, 0.6205], ["C", 0.171, 0.6708, 0.6064], ["C", 0.3357, 0.0008, 0.6075], ["C", 0.1694, 0.1705, 0.607], ["C", 0.3345, 0.5001, 0.607], ["C", 0.5023, 0.835, 0.6075], ["C", 0.5017, 0.336, 0.6072], ["C", 0.6679, 0.6698, 0.6083], ["C", 0.8365, 0.0028, 0.6076], ["C", 0.6662, 0.1702, 0.6089], ["C", 0.8347, 0.5024, 0.6065], ["C", 0.0036, 0.8372, 0.6084], ["C", 0.0026, 0.3349, 0.6069], ["Si", 0.1678, 0.6681, 0.5639], ["Si", 0.3337, 0.9997, 0.5646], ["Si", 0.1669, 0.1675, 0.5644], ["Si", 0.3334, 0.4995, 0.5642], ["Si", 0.5005, 0.8338, 0.5646], ["Si", 0.5003, 0.3338, 0.5644], ["Si", 0.6666, 0.6674, 0.5647], ["Si", 0.8338, 0.0001, 0.5647], ["Si", 0.666, 0.1672, 0.565], ["Si", 0.8329, 0.5001, 0.564], ["Si", 0.0008, 0.8343, 0.5648], ["Si", 0.0006, 0.3331, 0.564], ["C", 0.1667, 0.5, 0.5502], ["C", 0.3333, 0.8333, 0.5502], ["C", 0.1667, 1.0, 0.5502], ["C", 0.3333, 0.3333, 0.5502], ["C", 0.5, 0.6667, 0.5502], ["C", 0.5, 0.1667, 0.5502], ["C", 0.6667, 0.5, 0.5502], ["C", 0.8333, 0.8333, 0.5502], ["C", 0.6667, 1.0, 0.5502], ["C", 0.8333, 0.3333, 0.5502], ["C", 0.0, 0.6667, 0.5502], ["C", 0.0, 0.1667, 0.5502], ["Si", 0.1667, 0.5, 0.5073], ["Si", 0.3333, 0.8333, 0.5073], ["Si", 0.1667, 1.0, 0.5073], ["Si", 0.3333, 0.3333, 0.5073], ["Si", 0.5, 0.6667, 0.5073], ["Si", 0.5, 0.1667, 0.5073], ["Si", 0.6667, 0.5, 0.5073], ["Si", 0.8333, 0.8333, 0.5073], ["Si", 0.6667, 1.0, 0.5073], ["Si", 0.8333, 0.3333, 0.5073], ["Si", 0.0, 0.6667, 0.5073], ["Si", 0.0, 0.1667, 0.5073], ["C", 0.1667, 0.6667, 0.493], ["C", 0.3333, 0.0, 0.493], ["C", 0.1667, 0.1667, 0.493], ["C", 0.3333, 0.5, 0.493], ["C", 0.5, 0.8333, 0.493], ["C", 0.5, 0.3333, 0.493], ["C", 0.6667, 0.6667, 0.493], ["C", 0.8333, 0.0, 0.493], ["C", 0.6667, 0.1667, 0.493], ["C", 0.8333, 0.5, 0.493], ["C", 0.0, 0.8333, 0.493], ["C", 0.0, 0.3333, 0.493], ["Si", 0.1667, 0.6667, 0.4502], ["Si", 0.3333, 0.0, 0.4502], ["Si", 0.1667, 0.1667, 0.4502], ["Si", 0.3333, 0.5, 0.4502], ["Si", 0.5, 0.8333, 0.4502], ["Si", 0.5, 0.3333, 0.4502], ["Si", 0.6667, 0.6667, 0.4502], ["Si", 0.8333, 0.0, 0.4502], ["Si", 0.6667, 0.1667, 0.4502], ["Si", 0.8333, 0.5, 0.4502], ["Si", 0.0, 0.8333, 0.4502], ["Si", 0.0, 0.3333, 0.4502], ["C", 1.0, 0.5, 0.436], ["C", 0.1667, 0.8333, 0.436], ["C", 0.0, 0.0, 0.436], ["C", 0.1667, 0.3333, 0.436], ["C", 0.3333, 0.6667, 0.436], ["C", 0.3333, 0.1667, 0.436], ["C", 0.5, 0.5, 0.436], ["C", 0.6667, 0.8333, 0.436], ["C", 0.5, 1.0, 0.436], ["C", 0.6667, 0.3333, 0.436], ["C", 0.8333, 0.6667, 0.436], ["C", 0.8333, 0.1667, 0.436], ["Si", 1.0, 0.5, 0.3931], ["Si", 0.1667, 0.8333, 0.3931], ["Si", 0.0, 0.0, 0.3931], ["Si", 0.1667, 0.3333, 0.3931], ["Si", 0.3333, 0.6667, 0.3931], ["Si", 0.3333, 0.1667, 0.3931], ["Si", 0.5, 0.5, 0.3931], ["Si", 0.6667, 0.8333, 0.3931], ["Si", 0.5, 1.0, 0.3931], ["Si", 0.6667, 0.3333, 0.3931], ["Si", 0.8333, 0.6667, 0.3931], ["Si", 0.8333, 0.1667, 0.3931], ["C", 0.1667, 0.6667, 0.3788], ["C", 0.3333, 0.0, 0.3788], ["C", 0.1667, 0.1667, 0.3788], ["C", 0.3333, 0.5, 0.3788], ["C", 0.5, 0.8333, 0.3788], ["C", 0.5, 0.3333, 0.3788], ["C", 0.6667, 0.6667, 0.3788], ["C", 0.8333, 0.0, 0.3788], ["C", 0.6667, 0.1667, 0.3788], ["C", 0.8333, 0.5, 0.3788], ["C", 0.0, 0.8333, 0.3788], ["C", 0.0, 0.3333, 0.3788], ["H", 0.1667, 0.6667, 0.3545], ["H", 0.3333, 0.0, 0.3545], ["H", 0.1667, 0.1667, 0.3545], ["H", 0.3333, 0.5, 0.3545], ["H", 0.5, 0.8333, 0.3545], ["H", 0.5, 0.3333, 0.3545], ["H", 0.6667, 0.6667, 0.3545], ["H", 0.8333, 0.0, 0.3545], ["H", 0.6667, 0.1667, 0.3545], ["H", 0.8333, 0.5, 0.3545], ["H", 0.0, 0.8333, 0.3545], ["H", 0.0, 0.3333, 0.3545], ["Si", 0.9969, 0.5038, 0.9996], ["Si", 0.1655, 0.8361, 0.9991], ["Si", 0.0002, 0.0052, 0.0], ["Si", 0.1663, 0.3372, 0.0006], ["Si", 0.3326, 0.6714, 0.9999], ["Si", 0.3299, 0.1694, 0.9985], ["Si", 0.4995, 0.5031, 0.9997], ["Si", 0.6633, 0.8368, 0.0002], ["Si", 0.5005, 0.0031, 0.9984], ["Si", 0.6637, 0.3356, 0.999], ["Si", 0.8322, 0.6741, 0.9998], ["Si", 0.8314, 0.1693, 0.9998], ["C", 0.1652, 0.6689, 0.0139], ["C", 0.3331, 0.0031, 0.0128], ["C", 0.165, 0.1702, 0.0144], ["C", 0.3328, 0.5041, 0.0141], ["C", 0.4982, 0.8362, 0.0141], ["C", 0.4971, 0.3351, 0.0136], ["C", 0.6653, 0.6705, 0.0141], ["C", 0.8317, 0.0019, 0.014], ["C", 0.6651, 0.1691, 0.0137], ["C", 0.8318, 0.5052, 0.0135], ["C", 0.0001, 0.838, 0.0139], ["C", 0.9989, 0.3374, 0.0139], ["Si", 0.1664, 0.6669, 0.0569], ["Si", 0.3336, 0.0008, 0.0563], ["Si", 0.1665, 0.1672, 0.0571], ["Si", 0.3333, 0.5007, 0.057], ["Si", 0.4997, 0.8338, 0.057], ["Si", 0.4993, 0.3333, 0.0566], ["Si", 0.6664, 0.6672, 0.057], ["Si", 0.833, 0.0002, 0.057], ["Si", 0.6661, 0.1669, 0.0566], ["Si", 0.8331, 0.501, 0.0567], ["Si", 0.0001, 0.8341, 0.0569], ["Si", 0.9997, 0.3341, 0.0569], ["C", 0.1667, 0.5, 0.0713], ["C", 0.3333, 0.8333, 0.0713], ["C", 0.1667, 1.0, 0.0713], ["C", 0.3333, 0.3333, 0.0713], ["C", 0.5, 0.6667, 0.0713], ["C", 0.5, 0.1667, 0.0713], ["C", 0.6667, 0.5, 0.0713], ["C", 0.8333, 0.8333, 0.0713], ["C", 0.6667, 1.0, 0.0713], ["C", 0.8333, 0.3333, 0.0713], ["C", 0.0, 0.6667, 0.0713], ["C", 0.0, 0.1667, 0.0713], ["Si", 0.1667, 0.5, 0.1142], ["Si", 0.3333, 0.8333, 0.1142], ["Si", 0.1667, 1.0, 0.1142], ["Si", 0.3333, 0.3333, 0.1142], ["Si", 0.5, 0.6667, 0.1142], ["Si", 0.5, 0.1667, 0.1142], ["Si", 0.6667, 0.5, 0.1142], ["Si", 0.8333, 0.8333, 0.1142], ["Si", 0.6667, 1.0, 0.1142], ["Si", 0.8333, 0.3333, 0.1142], ["Si", 0.0, 0.6667, 0.1142], ["Si", 0.0, 0.1667, 0.1142], ["C", 0.1667, 0.6667, 0.1285], ["C", 0.3333, 0.0, 0.1285], ["C", 0.1667, 0.1667, 0.1285], ["C", 0.3333, 0.5, 0.1285], ["C", 0.5, 0.8333, 0.1285], ["C", 0.5, 0.3333, 0.1285], ["C", 0.6667, 0.6667, 0.1285], ["C", 0.8333, 0.0, 0.1285], ["C", 0.6667, 0.1667, 0.1285], ["C", 0.8333, 0.5, 0.1285], ["C", 0.0, 0.8333, 0.1285], ["C", 0.0, 0.3333, 0.1285], ["Si", 0.1667, 0.6667, 0.1713], ["Si", 0.3333, 0.0, 0.1713], ["Si", 0.1667, 0.1667, 0.1713], ["Si", 0.3333, 0.5, 0.1713], ["Si", 0.5, 0.8333, 0.1713], ["Si", 0.5, 0.3333, 0.1713], ["Si", 0.6667, 0.6667, 0.1713], ["Si", 0.8333, 0.0, 0.1713], ["Si", 0.6667, 0.1667, 0.1713], ["Si", 0.8333, 0.5, 0.1713], ["Si", 0.0, 0.8333, 0.1713], ["Si", 0.0, 0.3333, 0.1713], ["C", 1.0, 0.5, 0.1855], ["C", 0.1667, 0.8333, 0.1855], ["C", 0.0, 0.0, 0.1855], ["C", 0.1667, 0.3333, 0.1855], ["C", 0.3333, 0.6667, 0.1855], ["C", 0.3333, 0.1667, 0.1855], ["C", 0.5, 0.5, 0.1855], ["C", 0.6667, 0.8333, 0.1855], ["C", 0.5, 1.0, 0.1855], ["C", 0.6667, 0.3333, 0.1855], ["C", 0.8333, 0.6667, 0.1855], ["C", 0.8333, 0.1667, 0.1855], ["Si", 1.0, 0.5, 0.2284], ["Si", 0.1667, 0.8333, 0.2284], ["Si", 0.0, 0.0, 0.2284], ["Si", 0.1667, 0.3333, 0.2284], ["Si", 0.3333, 0.6667, 0.2284], ["Si", 0.3333, 0.1667, 0.2284], ["Si", 0.5, 0.5, 0.2284], ["Si", 0.6667, 0.8333, 0.2284], ["Si", 0.5, 1.0, 0.2284], ["Si", 0.6667, 0.3333, 0.2284], ["Si", 0.8333, 0.6667, 0.2284], ["Si", 0.8333, 0.1667, 0.2284], ["C", 0.1667, 0.6667, 0.2427], ["C", 0.3333, 0.0, 0.2427], ["C", 0.1667, 0.1667, 0.2427], ["C", 0.3333, 0.5, 0.2427], ["C", 0.5, 0.8333, 0.2427], ["C", 0.5, 0.3333, 0.2427], ["C", 0.6667, 0.6667, 0.2427], ["C", 0.8333, 0.0, 0.2427], ["C", 0.6667, 0.1667, 0.2427], ["C", 0.8333, 0.5, 0.2427], ["C", 0.0, 0.8333, 0.2427], ["C", 0.0, 0.3333, 0.2427], ["H", 0.1667, 0.6667, 0.267], ["H", 0.3333, 0.0, 0.267], ["H", 0.1667, 0.1667, 0.267], ["H", 0.3333, 0.5, 0.267], ["H", 0.5, 0.8333, 0.267], ["H", 0.5, 0.3333, 0.267], ["H", 0.6667, 0.6667, 0.267], ["H", 0.8333, 0.0, 0.267], ["H", 0.6667, 0.1667, 0.267], ["H", 0.8333, 0.5, 0.267], ["H", 0.0, 0.8333, 0.267], ["H", 0.0, 0.3333, 0.267], ["O", 0.6679, 0.3718, 0.6596], ["Hf", 0.3691, 0.9236, 0.6981], ["O", 0.7188, 0.8976, 0.7262], ["O", 0.1229, 0.858, 0.8464], ["O", 0.9658, 0.8785, 0.7857], ["O", 0.0011, 0.6554, 0.9024], ["O", 0.7147, 0.9019, 0.9044], ["Hf", 0.1551, 0.6797, 0.9322], ["O", 0.0181, 0.9309, 0.9079], ["Y", 0.7985, 0.9187, 0.8065], ["O", 0.1646, 0.4699, 0.7124], ["O", 0.0102, 0.5099, 0.6555], ["O", 0.5661, 0.2357, 0.7745], ["O", 0.8417, 0.173, 0.9631], ["Hf", 0.5309, 0.8865, 0.9269], ["Hf", 0.4159, 0.2652, 0.7472], ["O", 0.3699, 0.6695, 0.7738], ["Hf", 0.347, 0.5087, 0.9345], ["O", 0.307, 0.3155, 0.7129], ["O", 0.7617, 0.6831, 0.9025], ["Hf", 0.6898, 0.2419, 0.8803], ["O", 0.5106, 0.1864, 0.8509], ["O", 0.8275, 0.6903, 0.962], ["Hf", 0.9947, 0.8223, 0.7439], ["Y", 0.751, 0.2823, 0.7411], ["O", 0.1401, 0.7689, 0.7171], ["Hf", 0.8296, 0.8564, 0.9351], ["Y", 0.954, 0.3142, 0.8093], ["O", 0.303, 0.1065, 0.895], ["O", 0.4038, 0.4047, 0.7788], ["O", 0.5704, 0.0388, 0.8935], ["Hf", 0.4435, 0.5976, 0.8088], ["O", 0.0042, 0.1443, 0.8051], ["O", 0.9534, 0.4206, 0.769], ["O", 0.3808, 0.9628, 0.815], ["O", 0.8518, 0.3472, 0.9083], ["O", 0.8679, 0.1912, 0.7146], ["Hf", 0.2195, 0.2567, 0.8038], ["O", 0.5499, 0.7783, 0.8357], ["O", 0.3918, 0.7498, 0.7148], ["O", 0.6309, 0.7161, 0.7823], ["O", 0.9949, 0.5057, 0.9616], ["O", 0.4962, 0.986, 0.66], ["Hf", 0.9898, 0.3484, 0.6864], ["O", 0.1704, 0.3428, 0.9628], ["O", 0.1574, 0.8211, 0.9624], ["O", 0.1314, 0.777, 0.7733], ["O", 0.3267, 0.8192, 0.908], ["O", 0.6754, 0.8584, 0.6597], ["O", 0.8179, 0.8111, 0.8488], ["Hf", 0.5453, 0.7375, 0.743], ["Y", 0.7784, 0.5015, 0.93], ["O", 0.332, 0.0783, 0.7156], ["O", 0.4732, 0.6744, 0.9072], ["Hf", 0.3459, 0.5245, 0.689], ["O", 0.1747, 0.8259, 0.66], ["O", 0.8363, 0.6611, 0.6584], ["Hf", 0.9954, 0.6567, 0.6847], ["O", 0.7267, 0.0936, 0.7924], ["Hf", 0.6586, 0.5134, 0.69], ["Y", 0.1636, 0.6072, 0.7513], ["O", 0.9991, 0.0055, 0.9623], ["O", 0.4949, 0.5145, 0.8506], ["O", 0.2137, 0.4414, 0.8138], ["O", 0.6649, 0.3429, 0.9628], ["O", 0.1691, 0.3432, 0.6604], ["O", 0.5325, 0.5895, 0.7138], ["O", 0.6056, 0.3694, 0.7229], ["Hf", 0.7087, 0.0107, 0.692], ["O", 0.8396, 0.1765, 0.658], ["O", 0.5081, 0.9921, 0.9616], ["O", 0.3338, 0.6756, 0.9617], ["O", 0.8468, 0.6694, 0.7154], ["O", 0.164, 0.5024, 0.917], ["O", 0.4974, 0.5016, 0.6592], ["Hf", 0.5808, 0.137, 0.8103], ["O", 0.2738, 0.1983, 0.8395], ["O", 0.621, 0.3782, 0.8927], ["O", 0.3084, 0.1646, 0.9621], ["Hf", 0.1915, 0.1264, 0.6905], ["O", 0.7742, 0.2715, 0.8387], ["O", 0.5713, 0.051, 0.7157], ["Hf", 0.9588, 0.7869, 0.8767], ["Hf", 0.9874, 0.3119, 0.9336], ["O", 0.0487, 0.9909, 0.7208], ["O", 0.3265, 0.3473, 0.908], ["Hf", 0.4228, 0.3097, 0.8724], ["O", 0.2551, 0.1132, 0.7772], ["O", 0.0304, 0.183, 0.9116], ["O", 0.0247, 0.0277, 0.6594], ["O", 0.4949, 0.5115, 0.9628], ["O", 0.906, 0.4608, 0.7069], ["O", 0.3338, 0.6519, 0.6575], ["Hf", 0.1793, 0.1334, 0.9266], ["Hf", 0.6209, 0.7196, 0.8731], ["O", 0.3324, 0.1619, 0.6573], ["Y", 0.3498, 0.9629, 0.8704], ["Hf", 0.1806, 0.9282, 0.8031], ["O", 0.6633, 0.8429, 0.9621]]}, "structure_after_r2scan": {"lattice_angstrom": [[9.228, 5.328, 0.0], [-9.228, 5.328, 0.0], [0.0, 0.0, 44.096]], "sites_fractional": [["Si", 0.0041, 0.5005, 0.6188], ["Si", 0.1653, 0.8329, 0.6228], ["Si", 0.9984, 0.0014, 0.6243], ["Si", 0.1713, 0.3367, 0.6207], ["Si", 0.3368, 0.6708, 0.621], ["Si", 0.3321, 0.1651, 0.6213], ["Si", 0.5011, 0.4975, 0.6209], ["Si", 0.6673, 0.8359, 0.6228], ["Si", 0.4993, 0.0003, 0.6199], ["Si", 0.6661, 0.3332, 0.6217], ["Si", 0.8322, 0.663, 0.6223], ["Si", 0.8348, 0.1656, 0.6211], ["C", 0.1696, 0.6699, 0.6071], ["C", 0.3308, 0.9982, 0.6071], ["C", 0.165, 0.1663, 0.6081], ["C", 0.3368, 0.5028, 0.6071], ["C", 0.5023, 0.8345, 0.6068], ["C", 0.4993, 0.3316, 0.607], ["C", 0.6676, 0.6672, 0.6086], ["C", 0.834, 0.9992, 0.6077], ["C", 0.6684, 0.1677, 0.6077], ["C", 0.8348, 0.4995, 0.607], ["C", 0.9986, 0.8338, 0.6093], ["C", 0.002, 0.3327, 0.6067], ["Si", 0.1677, 0.6682, 0.5642], ["Si", 0.3321, 0.9991, 0.5645], ["Si", 0.1657, 0.1661, 0.5649], ["Si", 0.3341, 0.5005, 0.5642], ["Si", 0.5006, 0.8333, 0.5643], ["Si", 0.4996, 0.3327, 0.5643], ["Si", 0.6671, 0.6671, 0.5649], ["Si", 0.8337, 0.9996, 0.5647], ["Si", 0.6671, 0.167, 0.5645], ["Si", 0.8333, 0.4999, 0.5643], ["Si", 0.9997, 0.8336, 0.5653], ["Si", 0.0001, 0.3326, 0.564], ["C", 0.1667, 0.5, 0.5502], ["C", 0.3333, 0.8333, 0.5502], ["C", 0.1667, 1.0, 0.5502], ["C", 0.3333, 0.3333, 0.5502], ["C", 0.5, 0.6667, 0.5502], ["C", 0.5, 0.1667, 0.5502], ["C", 0.6667, 0.5, 0.5502], ["C", 0.8333, 0.8333, 0.5502], ["C", 0.6667, 1.0, 0.5502], ["C", 0.8333, 0.3333, 0.5502], ["C", 0.0, 0.6667, 0.5502], ["C", 0.0, 0.1667, 0.5502], ["Si", 0.1667, 0.5, 0.5073], ["Si", 0.3333, 0.8333, 0.5073], ["Si", 0.1667, 1.0, 0.5073], ["Si", 0.3333, 0.3333, 0.5073], ["Si", 0.5, 0.6667, 0.5073], ["Si", 0.5, 0.1667, 0.5073], ["Si", 0.6667, 0.5, 0.5073], ["Si", 0.8333, 0.8333, 0.5073], ["Si", 0.6667, 1.0, 0.5073], ["Si", 0.8333, 0.3333, 0.5073], ["Si", 0.0, 0.6667, 0.5073], ["Si", 0.0, 0.1667, 0.5073], ["C", 0.1667, 0.6667, 0.493], ["C", 0.3333, 0.0, 0.493], ["C", 0.1667, 0.1667, 0.493], ["C", 0.3333, 0.5, 0.493], ["C", 0.5, 0.8333, 0.493], ["C", 0.5, 0.3333, 0.493], ["C", 0.6667, 0.6667, 0.493], ["C", 0.8333, 0.0, 0.493], ["C", 0.6667, 0.1667, 0.493], ["C", 0.8333, 0.5, 0.493], ["C", 0.0, 0.8333, 0.493], ["C", 0.0, 0.3333, 0.493], ["Si", 0.1667, 0.6667, 0.4502], ["Si", 0.3333, 0.0, 0.4502], ["Si", 0.1667, 0.1667, 0.4502], ["Si", 0.3333, 0.5, 0.4502], ["Si", 0.5, 0.8333, 0.4502], ["Si", 0.5, 0.3333, 0.4502], ["Si", 0.6667, 0.6667, 0.4502], ["Si", 0.8333, 0.0, 0.4502], ["Si", 0.6667, 0.1667, 0.4502], ["Si", 0.8333, 0.5, 0.4502], ["Si", 0.0, 0.8333, 0.4502], ["Si", 0.0, 0.3333, 0.4502], ["C", 1.0, 0.5, 0.436], ["C", 0.1667, 0.8333, 0.436], ["C", 0.0, 0.0, 0.436], ["C", 0.1667, 0.3333, 0.436], ["C", 0.3333, 0.6667, 0.436], ["C", 0.3333, 0.1667, 0.436], ["C", 0.5, 0.5, 0.436], ["C", 0.6667, 0.8333, 0.436], ["C", 0.5, 1.0, 0.436], ["C", 0.6667, 0.3333, 0.436], ["C", 0.8333, 0.6667, 0.436], ["C", 0.8333, 0.1667, 0.436], ["Si", 1.0, 0.5, 0.3931], ["Si", 0.1667, 0.8333, 0.3931], ["Si", 0.0, 0.0, 0.3931], ["Si", 0.1667, 0.3333, 0.3931], ["Si", 0.3333, 0.6667, 0.3931], ["Si", 0.3333, 0.1667, 0.3931], ["Si", 0.5, 0.5, 0.3931], ["Si", 0.6667, 0.8333, 0.3931], ["Si", 0.5, 1.0, 0.3931], ["Si", 0.6667, 0.3333, 0.3931], ["Si", 0.8333, 0.6667, 0.3931], ["Si", 0.8333, 0.1667, 0.3931], ["C", 0.1667, 0.6667, 0.3788], ["C", 0.3333, 0.0, 0.3788], ["C", 0.1667, 0.1667, 0.3788], ["C", 0.3333, 0.5, 0.3788], ["C", 0.5, 0.8333, 0.3788], ["C", 0.5, 0.3333, 0.3788], ["C", 0.6667, 0.6667, 0.3788], ["C", 0.8333, 0.0, 0.3788], ["C", 0.6667, 0.1667, 0.3788], ["C", 0.8333, 0.5, 0.3788], ["C", 0.0, 0.8333, 0.3788], ["C", 0.0, 0.3333, 0.3788], ["H", 0.1667, 0.6667, 0.3545], ["H", 0.3333, 0.0, 0.3545], ["H", 0.1667, 0.1667, 0.3545], ["H", 0.3333, 0.5, 0.3545], ["H", 0.5, 0.8333, 0.3545], ["H", 0.5, 0.3333, 0.3545], ["H", 0.6667, 0.6667, 0.3545], ["H", 0.8333, 0.0, 0.3545], ["H", 0.6667, 0.1667, 0.3545], ["H", 0.8333, 0.5, 0.3545], ["H", 0.0, 0.8333, 0.3545], ["H", 0.0, 0.3333, 0.3545], ["Si", 0.9967, 0.4985, 0.0], ["Si", 0.1657, 0.8317, 0.9993], ["Si", 0.9997, 0.0002, 0.0004], ["Si", 0.1663, 0.3328, 0.0011], ["Si", 0.3336, 0.6668, 0.0002], ["Si", 0.3299, 0.1649, 0.999], ["Si", 0.4995, 0.4988, 0.0002], ["Si", 0.6643, 0.8327, 0.0007], ["Si", 0.5012, 0.9987, 0.9985], ["Si", 0.6632, 0.3308, 0.9994], ["Si", 0.8321, 0.6682, 0.0002], ["Si", 0.832, 0.1656, 0.0001], ["C", 0.1657, 0.6649, 0.0138], ["C", 0.3336, 0.9992, 0.0128], ["C", 0.1648, 0.166, 0.0144], ["C", 0.3329, 0.5001, 0.0144], ["C", 0.4988, 0.8323, 0.0142], ["C", 0.4971, 0.3312, 0.0138], ["C", 0.6657, 0.6666, 0.0143], ["C", 0.8321, 0.9986, 0.0142], ["C", 0.6654, 0.1652, 0.0138], ["C", 0.8317, 0.5006, 0.0137], ["C", 0.0001, 0.8335, 0.014], ["C", 0.9992, 0.3334, 0.0142], ["Si", 0.1665, 0.6662, 0.0568], ["Si", 0.3337, 0.0, 0.0563], ["Si", 0.1663, 0.1663, 0.0571], ["Si", 0.3332, 0.5001, 0.0571], ["Si", 0.4997, 0.8332, 0.057], ["Si", 0.4992, 0.3325, 0.0567], ["Si", 0.6665, 0.6666, 0.0571], ["Si", 0.833, 0.9996, 0.057], ["Si", 0.666, 0.1661, 0.0566], ["Si", 0.8331, 0.5002, 0.0568], ["Si", 0.0001, 0.8333, 0.0569], ["Si", 0.9998, 0.3335, 0.057], ["C", 0.1667, 0.5, 0.0713], ["C", 0.3333, 0.8333, 0.0713], ["C", 0.1667, 1.0, 0.0713], ["C", 0.3333, 0.3333, 0.0713], ["C", 0.5, 0.6667, 0.0713], ["C", 0.5, 0.1667, 0.0713], ["C", 0.6667, 0.5, 0.0713], ["C", 0.8333, 0.8333, 0.0713], ["C", 0.6667, 1.0, 0.0713], ["C", 0.8333, 0.3333, 0.0713], ["C", 0.0, 0.6667, 0.0713], ["C", 0.0, 0.1667, 0.0713], ["Si", 0.1667, 0.5, 0.1142], ["Si", 0.3333, 0.8333, 0.1142], ["Si", 0.1667, 1.0, 0.1142], ["Si", 0.3333, 0.3333, 0.1142], ["Si", 0.5, 0.6667, 0.1142], ["Si", 0.5, 0.1667, 0.1142], ["Si", 0.6667, 0.5, 0.1142], ["Si", 0.8333, 0.8333, 0.1142], ["Si", 0.6667, 1.0, 0.1142], ["Si", 0.8333, 0.3333, 0.1142], ["Si", 0.0, 0.6667, 0.1142], ["Si", 0.0, 0.1667, 0.1142], ["C", 0.1667, 0.6667, 0.1285], ["C", 0.3333, 0.0, 0.1285], ["C", 0.1667, 0.1667, 0.1285], ["C", 0.3333, 0.5, 0.1285], ["C", 0.5, 0.8333, 0.1285], ["C", 0.5, 0.3333, 0.1285], ["C", 0.6667, 0.6667, 0.1285], ["C", 0.8333, 0.0, 0.1285], ["C", 0.6667, 0.1667, 0.1285], ["C", 0.8333, 0.5, 0.1285], ["C", 0.0, 0.8333, 0.1285], ["C", 0.0, 0.3333, 0.1285], ["Si", 0.1667, 0.6667, 0.1713], ["Si", 0.3333, 0.0, 0.1713], ["Si", 0.1667, 0.1667, 0.1713], ["Si", 0.3333, 0.5, 0.1713], ["Si", 0.5, 0.8333, 0.1713], ["Si", 0.5, 0.3333, 0.1713], ["Si", 0.6667, 0.6667, 0.1713], ["Si", 0.8333, 0.0, 0.1713], ["Si", 0.6667, 0.1667, 0.1713], ["Si", 0.8333, 0.5, 0.1713], ["Si", 0.0, 0.8333, 0.1713], ["Si", 0.0, 0.3333, 0.1713], ["C", 1.0, 0.5, 0.1855], ["C", 0.1667, 0.8333, 0.1855], ["C", 0.0, 0.0, 0.1855], ["C", 0.1667, 0.3333, 0.1855], ["C", 0.3333, 0.6667, 0.1855], ["C", 0.3333, 0.1667, 0.1855], ["C", 0.5, 0.5, 0.1855], ["C", 0.6667, 0.8333, 0.1855], ["C", 0.5, 1.0, 0.1855], ["C", 0.6667, 0.3333, 0.1855], ["C", 0.8333, 0.6667, 0.1855], ["C", 0.8333, 0.1667, 0.1855], ["Si", 1.0, 0.5, 0.2284], ["Si", 0.1667, 0.8333, 0.2284], ["Si", 0.0, 0.0, 0.2284], ["Si", 0.1667, 0.3333, 0.2284], ["Si", 0.3333, 0.6667, 0.2284], ["Si", 0.3333, 0.1667, 0.2284], ["Si", 0.5, 0.5, 0.2284], ["Si", 0.6667, 0.8333, 0.2284], ["Si", 0.5, 1.0, 0.2284], ["Si", 0.6667, 0.3333, 0.2284], ["Si", 0.8333, 0.6667, 0.2284], ["Si", 0.8333, 0.1667, 0.2284], ["C", 0.1667, 0.6667, 0.2427], ["C", 0.3333, 0.0, 0.2427], ["C", 0.1667, 0.1667, 0.2427], ["C", 0.3333, 0.5, 0.2427], ["C", 0.5, 0.8333, 0.2427], ["C", 0.5, 0.3333, 0.2427], ["C", 0.6667, 0.6667, 0.2427], ["C", 0.8333, 0.0, 0.2427], ["C", 0.6667, 0.1667, 0.2427], ["C", 0.8333, 0.5, 0.2427], ["C", 0.0, 0.8333, 0.2427], ["C", 0.0, 0.3333, 0.2427], ["H", 0.1667, 0.6667, 0.267], ["H", 0.3333, 0.0, 0.267], ["H", 0.1667, 0.1667, 0.267], ["H", 0.3333, 0.5, 0.267], ["H", 0.5, 0.8333, 0.267], ["H", 0.5, 0.3333, 0.267], ["H", 0.6667, 0.6667, 0.267], ["H", 0.8333, 0.0, 0.267], ["H", 0.6667, 0.1667, 0.267], ["H", 0.8333, 0.5, 0.267], ["H", 0.0, 0.8333, 0.267], ["H", 0.0, 0.3333, 0.267], ["O", 0.6619, 0.3436, 0.6583], ["Hf", 0.448, 0.8986, 0.6947], ["O", 0.7457, 0.8427, 0.7287], ["O", 0.1243, 0.8356, 0.848], ["O", 0.9713, 0.8339, 0.7864], ["O", 0.0015, 0.6413, 0.9037], ["O", 0.7149, 0.8858, 0.9044], ["Hf", 0.1569, 0.6696, 0.9335], ["O", 0.0175, 0.9162, 0.9085], ["Y", 0.8021, 0.8795, 0.8056], ["O", 0.1829, 0.4488, 0.7129], ["O", 0.0198, 0.502, 0.6561], ["O", 0.5731, 0.1794, 0.773], ["O", 0.8442, 0.1689, 0.9635], ["Hf", 0.5319, 0.8737, 0.928], ["Hf", 0.4218, 0.2209, 0.7499], ["O", 0.3962, 0.644, 0.7727], ["Hf", 0.3466, 0.4954, 0.9346], ["O", 0.271, 0.1987, 0.7204], ["O", 0.7606, 0.6663, 0.9029], ["Hf", 0.6896, 0.2252, 0.8796], ["O", 0.5075, 0.1647, 0.85], ["O", 0.8272, 0.6787, 0.9623], ["Hf", 0.9783, 0.7428, 0.7471], ["Y", 0.7563, 0.2341, 0.7374], ["O", 0.1077, 0.6815, 0.7223], ["Hf", 0.8294, 0.8421, 0.9357], ["Y", 0.9458, 0.2649, 0.8089], ["O", 0.3033, 0.0891, 0.8957], ["O", 0.4165, 0.3634, 0.7797], ["O", 0.5732, 0.0256, 0.8942], ["Hf", 0.4527, 0.5628, 0.8091], ["O", 0.0052, 0.1018, 0.8046], ["O", 0.946, 0.3675, 0.7682], ["O", 0.3812, 0.9219, 0.8181], ["O", 0.8516, 0.3312, 0.9075], ["O", 0.9253, 0.1665, 0.7155], ["Hf", 0.2194, 0.2198, 0.8021], ["O", 0.5537, 0.7492, 0.8339], ["O", 0.4281, 0.7128, 0.714], ["O", 0.6414, 0.6592, 0.7839], ["O", 0.9943, 0.4969, 0.9619], ["O", 0.4901, 0.9949, 0.6563], ["Hf", 0.0051, 0.3272, 0.6861], ["O", 0.1704, 0.3372, 0.9633], ["O", 0.1584, 0.8146, 0.9625], ["O", 0.1232, 0.7121, 0.7783], ["O", 0.3291, 0.8064, 0.9092], ["O", 0.6711, 0.8482, 0.6601], ["O", 0.8201, 0.7922, 0.8496], ["Hf", 0.5627, 0.681, 0.7436], ["Y", 0.7799, 0.4862, 0.9302], ["O", 0.3508, 0.9939, 0.714], ["O", 0.4736, 0.6604, 0.9072], ["Hf", 0.356, 0.5288, 0.6862], ["O", 0.1497, 0.8199, 0.6611], ["O", 0.8259, 0.6403, 0.6602], ["Hf", 0.9882, 0.6297, 0.6856], ["O", 0.7268, 0.0447, 0.796], ["Hf", 0.6464, 0.4653, 0.6905], ["Y", 0.1674, 0.5512, 0.7563], ["O", 0.9969, 0.9961, 0.9625], ["O", 0.4996, 0.4948, 0.8521], ["O", 0.2117, 0.4099, 0.8068], ["O", 0.6636, 0.3342, 0.9632], ["O", 0.1833, 0.3593, 0.6583], ["O", 0.5074, 0.5161, 0.7154], ["O", 0.5955, 0.3114, 0.7216], ["Hf", 0.8094, 0.9767, 0.6934], ["O", 0.8514, 0.166, 0.6583], ["O", 0.51, 0.9838, 0.9618], ["O", 0.3363, 0.6678, 0.9618], ["O", 0.821, 0.6026, 0.7182], ["O", 0.1646, 0.492, 0.9175], ["O", 0.5002, 0.4932, 0.6588], ["Hf", 0.5806, 0.0939, 0.8113], ["O", 0.2696, 0.1964, 0.8412], ["O", 0.622, 0.3603, 0.8928], ["O", 0.3083, 0.1572, 0.9625], ["Hf", 0.2043, 0.0348, 0.6925], ["O", 0.7707, 0.24, 0.8379], ["O", 0.6444, 0.0205, 0.7101], ["Hf", 0.9592, 0.7705, 0.8779], ["Hf", 0.989, 0.3012, 0.9335], ["O", 0.0312, 0.8909, 0.7169], ["O", 0.329, 0.3324, 0.9089], ["Hf", 0.4229, 0.2908, 0.8734], ["O", 0.2639, 0.0693, 0.7806], ["O", 0.0332, 0.1717, 0.912], ["O", 0.9963, 0.0044, 0.6626], ["O", 0.4945, 0.505, 0.9634], ["O", 0.89, 0.408, 0.704], ["O", 0.3464, 0.677, 0.6587], ["Hf", 0.1795, 0.1188, 0.9271], ["Hf", 0.622, 0.7034, 0.8735], ["O", 0.3197, 0.1559, 0.6578], ["Y", 0.3506, 0.9444, 0.8713], ["Hf", 0.1789, 0.8788, 0.8041], ["O", 0.666, 0.8354, 0.9626]]}, "definitions": "The barrier for holes is the channel's valence edge less the insulator's, and that for electrons is the insulator's conduction edge less the channel's. By our own rule, the glass's valence edge passes over one filled level for every 20 anions, which in oxides usually puts it 0.2 to 0.7 eV under the highest, and with nitrogen can put it further. Its conduction edge passes over up to as many empty levels that are spread over fewer than ten atoms.", "run_times": ["r²SCAN and HSE06 on the channel's crystal (8 atoms): 8 s on 16 vCPUs (Intel Xeon).", "melt, quench and vibrations of the glass with PET-MAD, 6 runs (87 atoms): 1,227 to 1,283 s each on 4 vCPUs (AMD EPYC).", "r²SCAN relaxation of the glass in the DFT code, 6 runs (87 atoms): 89 to 566 s each on 16 vCPUs (AMD EPYC, Intel Xeon).", "levels of the glass in the DFT code, once with HSE06 and twice with dielectric-dependent PBE0, 6 runs (87 atoms): 328 to 394 s each on 16 vCPUs (AMD EPYC).", "melt and quench of the insulator on the channel with PET-MAD, 10 runs (267 atoms): 871 to 2,820 s each on 16 vCPUs (AMD EPYC, Intel Xeon).", "r²SCAN relaxation of the stack in the DFT code, 10 runs (363 atoms): 194 to 399 s each on 16 vCPUs (AMD EPYC, Intel Xeon)."]}